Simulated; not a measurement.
{"formula": "La2Pt6ZnP", "space_group": "Pmmn", "property": "electric field gradients and quadrupole couplings", "method": {"name": "r²SCAN", "program": "dft", "known_error": "In our tests on 74 crystals, 83 quadrupole couplings of various elements lay typically 10% from the measured ones, and within 25% four times in five, though small ones can be far off."}, "notes": ["The gradients are for atoms at rest. Vzz is the tensor's principal value of largest size. A coupling is the size of eQVzz/h, for the isotope's tabulated quadrupole moment Q (Stone, IAEA, INDC(NDS)-0833, 2021). A site's number counts its element's sites in the structure's order.", "Spin–orbit coupling is left out, which can move the gradients at and beside Pt. In our tests it moved some heavy elements' by next to nothing, and Bi's in Bi₂Se₃ by over half."], "caution": "Some of these results are doubtful; see the notes after them.", "structure": {"origin_choice": 2, "cell": {"a": 5.554, "b": 8.685, "c": 8.177}, "sites": [["La", "4e", 0.25, 0.5137, 0.2242], ["Pt", "4e", 0.25, 0.5025, 0.6122], ["Pt", "4f", 0.0021, 0.25, 0.0374], ["Pt", "4f", 0.0035, 0.25, 0.5114], ["Zn", "2a", 0.25, 0.25, 0.7804], ["P", "2b", 0.25, 0.75, 0.7334]], "relaxed_in": "r²SCAN", "starting_structure": "a calculated one from the Alexandria database"}, "values": {"sites": {"La": {"Vzz_1e21_V_per_m2": 2.66, "asymmetry": 0.26, "Vzz_axis": "at 74° to its shortest bond (to Pt)", "isotope": "139La", "quadrupole_coupling_size_MHz": 13.2, "highest_NQR_line_MHz": 2.82}, "Pt1": {"Vzz_1e21_V_per_m2": null}, "Pt2": {"Vzz_1e21_V_per_m2": null}, "Pt3": {"Vzz_1e21_V_per_m2": null}, "Zn": {"Vzz_1e21_V_per_m2": -6.68, "asymmetry": 0.07, "isotope": "67Zn", "quadrupole_coupling_size_MHz": 19.7, "highest_NQR_line_MHz": 5.9}, "P": {"Vzz_1e21_V_per_m2": 0.73, "asymmetry": 0.77}}}, "ground_state": {"method": "r²SCAN", "program": "dft", "energy_above_hull_meV_per_atom": 68, "magnetic_order": "none"}, "notes_on_the_results": {"notes": ["In 10²¹ V/m², Vzz comes out as −23.4 (asymmetry 0.60) at Pt1, −34.5 (asymmetry 0.92) at Pt2 and +18.6 (asymmetry 0.05) at Pt3. That isn't given as a value, since it's what is left of large parts that cancel, on which our codes have disagreed.", "At Zn and P, a coarser mesh of k-points may change the gradient by up to a quarter, or by 0.04 × 10²¹ V/m² where it is small.", "Where the asymmetry is near 1, Vzz's sign and axis say little."]}, "run_times": {"this_property": ["r²SCAN single point with electric field gradients, 2 runs (20 atoms): 30 s (250 k-points) and 1.7 min (480 k-points) on 16 vCPUs (Intel Xeon)."]}}